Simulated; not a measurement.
{"formula": "Sb2Te2Se", "space_group": "R3m", "property": "phonon spectrum", "method": {"name": "harmonic phonons by finite displacements in r²SCAN+rVV10", "program": "The DFT code for the forces and phonopy 4.13 for the interpolation, with our own scripts for the force constants and sums", "known_error": "In our tests of r²SCAN on insulators without moments, the highest optical frequency at Γ, without any longitudinal shift, was typically 1.3% from the measured one (91 crystals) and the entropy at 298 K 1.2% (62), with nine in ten within about 6 and 4%, but one soft polar mode was 30% too low."}, "notes": ["The force constants are from frozen waves at 8 distinct wavevectors, on a superlattice that is at least 16 Å across.", "The LO–TO splitting is from Born charges and ε∞ found by perturbation theory with r²SCAN.", "The sums over the modes are given whether or not the crystal survives to each temperature, and leave out anharmonicity and thermal expansion.", "An instability between the calculated wavevectors could be missed, as could a weak one to a uniform strain.", "The Debye temperature is that of a Debye spectrum with the same mean frequency, and can lie far from the usual one, which rests on the sound waves.", "The dispersion's lines are in the reciprocal axes of the conventional cell, and run from Γ up to the wave that doubles the primitive cell. A point with * is interpolated, which is least sure for the lowest branches, and can make a real mode imaginary. At ζ = 0 the longitudinal modes have their shift for that direction.", "Wavevectors q are in the reciprocal axes of the conventional cell.", "The values leave out spin–orbit coupling.", "The remaining notes are on the crystal's structure and ground state.", "The ground state's two gaps alone don't show whether spin–orbit coupling has inverted the bands.", "Without spin–orbit coupling, a narrow gap in r²SCAN+rVV10 of a compound of Sb, Te, Hg or Tl can be too wide as well as too narrow.", "With spin–orbit coupling a gap in r²SCAN+rVV10 is usually too narrow, unless the bands are inverted, so it needn't be nearer the real one than the gap without."], "structure": {"cell": {"a": 4.202, "c": 30.187}, "sites": [["Sb", "3a", 0, 0, 0], ["Sb", "3a", 0, 0, 0.1995], ["Te", "3a", 0, 0, 0.3906], ["Te", "3a", 0, 0, 0.5986], ["Se", "3a", 0, 0, 0.8178]], "relaxed_in": "r²SCAN+rVV10", "starting_structure": "a calculated one from the Alexandria database"}, "values": {"has_imaginary_modes": false, "highest_frequency_cm-1": 182, "optical_frequencies_at_gamma_cm-1": [47, 47, 55, 55, 75, 108, 108, 120, 122, 122, 164, 182], "frequencies_at_zone_boundary_cm-1": {"q = (0, 0, 3/2)": [15, 15, 28, 47, 47, 69, 80, 80, 111, 111, 117, 117, 124, 176, 182], "q = (0, 1/2, 1)": [26, 44, 64, 64, 70, 72, 80, 92, 101, 110, 111, 114, 121, 146, 164], "q = (1/2, 0, 1/2)": [26, 40, 59, 65, 69, 72, 83, 89, 106, 109, 110, 114, 120, 143, 164]}, "dispersion_cm-1": {"(ζ, 0, 0)": {"ζ = 0": [0, 0, 0, 47, 49, 55, 75, 107, 108, 120, 122, 123, 149, 164, 182], "ζ = 3/8*": [41, 44, 56, 57, 66, 71, 78, 91, 98, 104, 111, 116, 125, 146, 165], "ζ = 3/4": [33, 35, 47, 50, 62, 71, 72, 80, 104, 107, 114, 124, 141, 156, 165], "ζ = 9/8*": [19, 21, 37, 49, 60, 68, 73, 91, 109, 109, 117, 126, 140, 168, 175], "ζ = 3/2": [26, 44, 64, 64, 70, 72, 80, 92, 101, 110, 111, 114, 121, 146, 164]}, "(ζ, ζ, 0)": {"ζ = 0": [0, 0, 0, 47, 49, 55, 75, 107, 108, 120, 122, 123, 149, 164, 182], "ζ = 1/6*": [33, 36, 45, 58, 66, 69, 75, 86, 101, 106, 110, 121, 144, 149, 158], "ζ = 1/4": [32, 50, 52, 66, 69, 77, 81, 86, 101, 112, 115, 117, 133, 141, 149], "ζ = 1/3*": [39, 47, 54, 69, 77, 80, 83, 87, 92, 113, 119, 121, 133, 140, 146], "ζ = 1/2": [26, 44, 64, 64, 70, 72, 80, 92, 101, 110, 111, 114, 121, 146, 164]}, "(0, 0, ζ)": {"ζ = 0": [0, 0, 0, 47, 47, 55, 55, 77, 108, 108, 123, 123, 124, 173, 182], "ζ = 3/8*": [6, 6, 10, 47, 47, 59, 59, 76, 108, 108, 122, 122, 124, 174, 182], "ζ = 3/4*": [11, 11, 19, 47, 47, 68, 68, 73, 109, 109, 121, 121, 124, 175, 182], "ζ = 9/8*": [14, 14, 25, 47, 47, 70, 76, 76, 110, 110, 119, 119, 124, 176, 182], "ζ = 3/2": [15, 15, 28, 47, 47, 69, 80, 80, 111, 111, 117, 117, 124, 176, 182]}}, "density_of_states": {"bin_width_cm-1": 10, "percent_of_modes": [0, 0, 2, 7, 6, 8, 11, 11, 7, 4, 10, 12, 6, 2, 6, 4, 4, 1, 0]}, "mean_frequency_cm-1": 92, "mean_frequency_by_element_cm-1": {"Sb": 87, "Te": 92, "Se": 101}, "debye_temperature_of_the_mean_frequency_K": 176, "widest_gap_cm-1": 0, "zero_point_energy_meV_per_atom": 17.1, "vibrational_free_energy_meV_per_atom": {"50 K": 15, "100 K": 7, "200 K": -26, "298 K": -70, "600 K": -250, "1000 K": -550}, "vibrational_entropy_J_per_K_mol_atoms": {"50 K": 9.8, "100 K": 22.5, "200 K": 38.4, "298 K": 48.1, "600 K": 65.3, "1000 K": 78.0}, "isochoric_heat_capacity_J_per_K_mol_atoms": {"50 K": 14.6, "100 K": 21.3, "200 K": 23.9, "298 K": 24.5, "600 K": 24.8, "1000 K": 24.9}, "isochoric_specific_heat_at_298_K_J_per_g_K": 0.212, "mean_on_site_force_constant_N_per_m": {"Sb": 68, "Te": 71, "Se": 53}, "rms_displacement_along_one_axis_at_298_K_Å": {"Sb": 0.139, "Te": 0.111, "Se": 0.126}, "rms_displacement_along_one_axis_at_0_K_Å": {"Sb": 0.046, "Te": 0.041, "Se": 0.05}, "rms_displacement_by_axis_at_298_K_Å": {"Sb": {"c": 0.158, "perpendicular to c": 0.129}, "Te": {"c": 0.117, "perpendicular to c": 0.108}, "Se": {"c": 0.117, "perpendicular to c": 0.13}}}, "measured": ["Measured on Sb2Te2Se (rhombohedral tetradymite-type, R-3m): highest zone-centre phonon 168 cm⁻¹ (300 K, polarised micro-Raman)."], "ground_state": {"method": "r²SCAN+rVV10", "program": "dft", "energy_above_hull_meV_per_atom": 30, "magnetic_order": "none"}, "notes_on_the_results": {"notes": ["The optical frequencies at Γ are without the shift of the longitudinal modes, which takes none above the highest.", "The zone's boundary is listed only where a wave doubles the cell. The softest mode there has 58% of its kinetic energy on Sb and 34% on Te, and moves the atoms mostly perpendicular to c. Sb moves furthest.", "The spectrum has no gap wider than 6 cm⁻¹.", "The remaining notes are on the crystal's structure and ground state.", "The crystal lies 30 meV per atom above another structure of this formula, a measured one (COD 9007591) in space group R-3m."]}, "run_times": {"this_property": ["r²SCAN+rVV10 single point (5 atoms, 512 k-points): 22 s on 4 vCPUs (Intel Xeon).", "r²SCAN+rVV10 single point, 71 runs: from 10 s (5 atoms, 512 k-points) to 2.4 min (20 atoms, 128 k-points) on 16 vCPUs, summing to 57 min.", "r²SCAN DFPT permittivity and Born charges with their ground state (5 atoms, 338 k-points, 1,728-point k-mesh for the density and further k-points of its own for the field's response): 80 s on 16 vCPUs (AMD EPYC).", "phonopy, phonon spectrum and thermal properties from given force constants (5 atoms): 2 s on 4 vCPUs (Intel Xeon).", "phonopy, phonon density of states from given force constants (5 atoms): 1 s on 4 vCPUs (Intel Xeon).", "phonopy, phonon dispersion from given force constants (5 atoms): 1 s on 4 vCPUs (Intel Xeon).", "Together these used 16 vCPU-hours."]}}